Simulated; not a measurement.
{"formula": "Pt2CrAl", "space_group": "P4/mmm", "property": "altermagnetism and spin splitting", "method": {"name": "r²SCAN", "program": "dft", "known_error": "Its classing of a given order agreed with a second analysis for all 137 antiferromagnets in our tests, so it is as sure as the calculated order and structure."}, "notes": ["The values leave out spin–orbit coupling.", "The remaining notes are on the crystal's structure and ground state.", "r²SCAN puts the magnetic metals Cr, Fe and Co too low in energy beside many of their compounds, so one that has been made can seem unstable, most of all where that element is among its competing phases.", "r²SCAN can give a metal moments that are too large, or that the real one lacks, and can choose the wrong order."], "caution": "The crystal's structure or ground state is in some doubt; see the notes after the results.", "structure": {"cell": {"a": 4, "c": 3.656}, "sites": [["Pt", "2e", 0, 0.5, 0.5], ["Cr", "1a", 0, 0, 0], ["Al", "1c", 0.5, 0.5, 0]], "relaxed_in": "r²SCAN", "starting_structure": "a calculated one from the Alexandria database"}, "values": {"is_altermagnet": false, "largest_spin_moment_within_a_sphere_μB": 3.42}, "ground_state": {"method": "r²SCAN", "program": "dft", "energy_above_hull_meV_per_atom": 61, "magnetic_order": "antiferromagnetic"}, "notes_on_the_results": {"notes": ["In the calculated order, spins are opposed in all of the Cr–Cr pairs at 3.66 Å and in all at 4.00 Å. The real crystal's pattern can be another.", "It isn't an altermagnet, since a translation takes one spin's atoms to the other's, which makes the two spins' bands the same at every k-point. None of the orders that were searched is one.", "The remaining notes are on the crystal's structure and ground state.", "Another structure of this formula, one built by analogy with a form of Pt₂MnAl, in space group I4/mmm, lies 36 meV per atom below the crystal.", "Against the structure on which the magnetic orders were first compared, the lowest one's relaxation strains the crystal by up to 1.7%."]}}